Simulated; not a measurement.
{"formula": "CsAgTe3", "space_group": "C2/c", "property": "Bader charges", "method": {"name": "r²SCAN+rVV10, with Bader's analysis of the density", "program": "our DFT code", "known_error": "In our tests on over 100 crystals, our DFT code's and VASP's mean charges of an element differed by 0.01 e in the median, and by about 0.3 e at most, in perchlorates, where our DFT code's match a calculation with all the electrons."}, "notes": ["Sites are numbered by element in the order of the structure's list, and are given only where an element's atoms differ by 0.05 e or more.", "A Bader charge is not an oxidation state: in a salt it's usually smaller, and in an alloy it also counts how the atoms share the space.", "Our own script averages the atoms' charges, and gives any maximum of the density on a bond between two like atoms of a non-metal or metalloid to those atoms.", "The values leave out spin–orbit coupling.", "The remaining notes are on the crystal's structure and ground state.", "r²SCAN+rVV10 puts Cu's and Ag's filled d levels too high, so such a compound's gap is typically 0.6 to 1.1 eV too narrow, and can close."], "structure": {"cell": {"a": 7.263, "b": 12.626, "c": 8.424, "beta": 104.04}, "sites": [["Cs", "4e", 0, 0.1777, 0.25], ["Ag", "4e", 0, 0.4666, 0.25], ["Te", "4e", 0, 0.7961, 0.25], ["Te", "8f", 0.2309, 0.4304, 0.0505]], "relaxed_in": "r²SCAN+rVV10", "starting_structure": "a calculated one from the Alexandria database"}, "values": {"mean_charges_e": {"Cs": 0.77, "Ag": 0.09, "Te": -0.29}, "charges_of_unlike_sites_e": {"Te1": -0.17, "Te2": -0.35}, "mean_basin_volumes_Å3": {"Cs": 38.7, "Ag": 25.6, "Te": 40.9}}, "ground_state": {"method": "r²SCAN+rVV10", "program": "our DFT code", "energy_above_hull_meV_per_atom": 40, "magnetic_order": "none"}, "run_times": {"this_property": ["Our DFT code, r²SCAN+rVV10 single point with Bader charges (10 atoms, 100 k-points): 16 s on 16 vCPUs (Intel Xeon)."]}}